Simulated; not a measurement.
{"formula": "Sc6MgSn", "space_group": "P4/mmm", "property": "Mössbauer parameters", "of": {"nucleus": "119Sn"}, "method": {"name": "r²SCAN", "program": "dft", "known_error": "In our tests its isomer shifts missed 27 measured ones by 0.12 mm/s on average, and its splittings were typically a quarter off, and too large for tin(II)."}, "notes": ["The parameters are for atoms at rest. Velocities are for the γ ray of 23.87 keV. The splitting has the sign of eQVzz, for the excited level's tabulated quadrupole moment Q of −132 mb (Stone, IAEA, INDC(NDS)-0833, 2021).", "The hyperfine field rests on the calculated magnetic order, leaves out its orbital and dipolar parts, and isn't given as a value. At Sb in Pd₂MnSb it was 15% too large (Phys. Rev. C 13, OSTI 7362589).", "The isomer shift is against CaSnO₃ or SnO₂, from the density at the nucleus by a straight line that is fitted to the measured shifts of 27 sites. How well it ranks similar crystals hasn't been tested.", "Spin–orbit coupling is left out, which can move the gradients at and beside Sn. In our tests it moved some heavy elements' by next to nothing, and Bi's in Bi₂Se₃ by over half.", "The gradients are those of the magnetic state, whose order, uneven filling of the orbitals or slight distortion can give a site a gradient or an asymmetry that the structure's symmetry forbids.", "The remaining notes are on the crystal's structure and ground state.", "r²SCAN can give a metal moments that are too large, or that the real one lacks, and can choose the wrong order."], "structure": {"cell": {"a": 4.531, "c": 9.208}, "sites": [["Sc", "1a", 0, 0, 0], ["Sc", "1b", 0, 0, 0.5], ["Sc", "4i", 0, 0.5, 0.2554], ["Mg", "1c", 0.5, 0.5, 0], ["Sn", "1d", 0.5, 0.5, 0.5]], "relaxed_in": "r²SCAN", "starting_structure": "a calculated one from the Alexandria database"}, "values": {"sites": {"Sn": {"isomer_shift_mm_per_s": 1.59, "quadrupole_splitting_mm_per_s": -0.07, "Vzz_1e21_V_per_m2": 0.8, "asymmetry": 0, "Vzz_axis": "along c", "contact_hyperfine_field_T": null}}}, "ground_state": {"method": "r²SCAN", "program": "dft", "energy_above_hull_meV_per_atom": 34, "magnetic_order": "ferromagnetic"}, "notes_on_the_results": {"notes": ["At Sn the calculation gives a contact hyperfine field of −24.1 T, counted as positive along the crystal's net spin moment.", "By Löwdin's projections, Sn's valence shell holds 1.44 s and 3.60 p electrons, of which the p orbital along the axis of Vzz holds 1.20 electrons, and the two across it 1.20 each on average. These counts move charge from anions to cations, so they compare only between sites with like neighbours, and to about 0.03 electron. In our tests an imbalance of under 0.2 electron followed the gradient poorly. In a few test crystals an s electron was worth about +3.6 mm/s of shift, and a p electron −0.4."]}, "run_times": {"this_property": ["r²SCAN single point with electric field gradients, 2 runs (8 atoms, spin-polarised): 35 s (980 k-points) and 52 s (2,028 k-points) on 16 vCPUs (AMD EPYC).", "r²SCAN single point (8 atoms, 486 k-points, spin-polarised): 91 s on 4 vCPUs (Intel Xeon).", "Together these used 29 vCPU-minutes."]}}